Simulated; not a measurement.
{"formula": "BaNbO3", "space_group": "Pm-3m", "property": "core-level shift in X-ray photoemission", "of": {"line": "Ba 3d", "reference": "barium, in space group 229"}, "method": {"name": "r²SCAN without spin–orbit coupling, with a core electron lifted to the Fermi level on one atom in a supercell of 40 atoms, and the valence electrons relaxed (ΔSCF). Our own script subtracts the reference crystal's result", "program": "VASP 6.6.1", "known_error": "In our tests on 43 lines of metals it missed the measured shifts by 0.3 eV on average, and Pd's and Pt's in intermetallics were about 0.6 too high."}, "notes": ["A positive shift is a higher binding energy than the reference's. The initial-state part is from the level's depth in the ground state, and the screening part is positive where the hole is screened less well than in the reference. Satellites, vibrations and surfaces are left out.", "The level's depth is from the crystal's own cell, and the screening part from two runs of the supercell with the same settings, with the hole and without. There the hole's atom is a species of its own, and the others may have softer PAW files.", "The reference was calculated at its measured structure."], "structure": {"cell": {"a": 4.1}, "sites": [["Ba", "1a", 0, 0, 0], ["Nb", "1b", 0.5, 0.5, 0.5], ["O", "3c", 0, 0.5, 0.5]], "relaxed_in": "r²SCAN", "starting_structure": "a calculated one from the Materials Project"}, "values": {"binding_energy_from_the_fermi_level_eV": 780.74, "binding_energy_shift_eV": 0.24, "initial_state_part_eV": -1.0, "screening_part_eV": 1.24, "counted_from": "the Fermi level", "reference_counted_from": "the Fermi level"}, "ground_state": {"method": "r²SCAN", "program": "our DFT code", "energy_above_hull_meV_per_atom": 0, "magnetic_order": "none"}, "run_times": {"this_property": ["VASP, r²SCAN ground state with its core levels, 2 runs: 27 s (5 atoms, 1,372 k-points) and 29 s (1 atom, 15×15×15 k-mesh) on 16 vCPUs.", "VASP, r²SCAN ΔSCF core-level binding energy from a ground state and a core-hole run, 2 runs: 4.7 min (40 atoms, 54 k-points) and 5.8 min (27 atoms, 3×3×3 k-mesh) on 16 vCPUs (AMD EPYC).", "Together these used 3.0 vCPU-hours.", "Its runs, timed or not, include those on its reference."]}}